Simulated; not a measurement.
{"formula": "Sc2HfRh", "space_group": "P4/mmm", "property": "electric field gradients and quadrupole couplings", "method": {"name": "r²SCAN", "program": "dft", "known_error": "These runs use the DFT code's usual PAW data, as the ground state did."}, "notes": ["The gradients are for atoms at rest. Vzz is the tensor's principal value of largest size. A coupling is the size of eQVzz/h, for the isotope's tabulated quadrupole moment Q (Stone, IAEA, INDC(NDS)-0833, 2021).", "Spin–orbit coupling is left out, which can move the gradients at and beside Hf. In our tests it moved some heavy elements' by next to nothing, and Bi's in Bi₂Se₃ by over half.", "The gradients are those of the magnetic state, whose order, uneven filling of the orbitals or slight distortion can give a site a gradient or an asymmetry that the structure's symmetry forbids. Where it makes a site's atoms differ, the largest is given. An NQR line leaves out the hyperfine field of that order, which would split it."], "caution": "Some of these results are doubtful; see the notes after them.", "structure": {"cell": {"a": 3.225, "c": 7.648}, "sites": [["Sc", "2g", 0, 0, 0.2926], ["Hf", "1c", 0.5, 0.5, 0], ["Rh", "1d", 0.5, 0.5, 0.5]], "relaxed_in": "r²SCAN", "starting_structure": "a calculated one from the Alexandria database"}, "values": {"sites": {"Sc": {"Vzz_1e21_V_per_m2": -0.6, "asymmetry": 0.0, "Vzz_axis": "along c", "isotope": "45Sc", "quadrupole_coupling_size_MHz": 3.17, "highest_NQR_line_MHz": 0.679}, "Hf": {"Vzz_1e21_V_per_m2": 13.3, "asymmetry": 0.0, "isotope": "177Hf", "quadrupole_coupling_size_MHz": 1085, "highest_NQR_line_MHz": 232}, "Rh": {"Vzz_1e21_V_per_m2": 2.27, "asymmetry": 0.0}}}, "ground_state": {"method": "r²SCAN", "program": "dft", "energy_above_hull_meV_per_atom": 101, "magnetic_order": "antiferromagnetic", "kind_of_order_is_decided_in_this_method": false}, "notes_on_the_results": {"notes": ["At Hf and Rh, a coarser mesh of k-points may change the gradient by up to a quarter, or by 0.04 × 10²¹ V/m² where it is small.", "The remaining notes are on the crystal's structure and ground state.", "The magnetic order is undecided, since the lowest states are too close to rank with confidence. Only some starts reach its moments, and DFT often gives such a metal moments that the real one lacks, so this one's may not be real."]}, "run_times": {"this_property": ["r²SCAN single point with electric field gradients (8 atoms, 2,700 k-points, spin-polarised): 3.1 min on 16 vCPUs (Intel Xeon).", "r²SCAN single point with electric field gradients on a coarser k-mesh as a check (8 atoms, 1,200 k-points, spin-polarised): 3.5 min on 4 vCPUs (Intel Xeon).", "Together these used 64 vCPU-minutes."]}}